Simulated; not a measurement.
{"formula": "Sn0.485Ti0.515Se2", "space_group": "P-3m1", "property": "random alloy", "of": {"alloy": "Sn1-xTixSe2", "x": 0.515}, "method": {"name": "r²SCAN+rVV10 on a special quasirandom cell of 99 atoms, at 0 K and without the entropy of mixing; the gap is HSE06's without spin–orbit coupling, self-consistent on one k-point, plus what a dense mesh adds in the end members, and with degenerate band edges averaged", "program": "The DFT code, and icet 4.0 for the arrangement", "known_error": "In our tests on 27 semiconductors to which it gave under 1 eV, HSE06 missed the measured gap by 0.2 eV on average."}, "notes": ["The distances are means over each shared site's 6 nearest atoms.", "Coordinates of k are in the reciprocal axes of the conventional cell."], "caution": "Some of these results are doubtful; see the notes after them.", "structure": {"cell": {"a": 3.711, "c": 6.155}, "sites": [[{"Sn": 0.485, "Ti": 0.515}, "1a", 0, 0, 0], ["Se", "2d", "1/3", "2/3", 0.2493]], "relaxed_in": "r²SCAN+rVV10", "starting_structure": "one between the relaxed SnSe2 and TiSe2, both begun in the structure of SnSe2, which is a measured one from the Crystallography Open Database"}, "values": {"band_gap_eV": 0.6, "band_gap_with_spin_orbit_eV": null, "gap_type": null, "bowing_at_this_x_eV": null, "end_members_gaps_in_this_structure_eV": {"SnSe2": 1.3}, "mixing_energy_meV_per_atom": 50.0, "interaction_parameter_eV_per_shared_site": 0.601, "formation_energy_eV_per_atom": -0.837, "density_g_per_cm3": 5.43, "volume_Å3_per_atom": 24.46, "volume_above_vegards_law_percent": 1.7, "mean_nearest_neighbour_distances_Å": {"Sn–Se": 2.7, "Ti–Se": 2.58}}, "ground_state": {"method": "r²SCAN+rVV10", "program": "dft", "energy_above_hull_meV_per_atom": 50}, "notes_on_the_results": {"notes": ["The conduction bottom has only 22% of its weight near k = (0, 0.47, 0.35), unlike an end member's, so the gap counts as neither direct nor indirect. It may be narrower in a larger cell.", "The gap with spin–orbit coupling has no value, since the coupling may have inverted r²SCAN+rVV10's bands, whose gap is 0.18 eV without it. Taken as it stands, the coupling's change of −0.07 eV would give 0.53 eV.", "The bowing has no value, since TiSe2 has no gap in this structure.", "By a learned potential, TiSe2 would distort in this structure and gain 1 meV per atom. Its energy and volume leave that out, while the alloy's cell was free to distort, so the mixing energy may be too low, and the departure from Vegard's law may be the distortion's.", "The structure is the supercell's average, in SnSe2's symmetry, and the atoms lie up to 0.27 Å from its sites. A learned potential took the relaxation's first steps, and DFT finished it.", "The formation energy is relative to grey Sn, ω-Ti (lower in r²SCAN+rVV10 than its usual form) and trigonal Se."]}, "run_times": {"this_property": ["r²SCAN+rVV10 single point, 2 runs (3 atoms): 3 s (196 k-points) and 4 s (144 k-points, spin-polarised) on 4 vCPUs.", "r²SCAN+rVV10 relaxation, 2 runs (3 atoms): 6 s (144 k-points, 6 steps) and 9 s (576 k-points, 4 steps) on 4 vCPUs.", "r²SCAN+rVV10 single point with band energies, 3 runs (3 atoms, 320 k-points): from 4 s (bands at 36 k-points) to 5 s (bands at 62 k-points) on 4 vCPUs, summing to 14 s.", "r²SCAN+rVV10+SOC single point with band energies (3 atoms, 196 k-points, bands at 13 k-points): 6 s on 4 vCPUs (Intel Xeon 6975P-C).", "The learned potential PET-MAD, first guess at the structure, which DFT may not use (3 atoms): 11 s on 4 vCPUs (AMD EPYC).", "r²SCAN+rVV10 single point, 7 runs (3 atoms): from 6 s (144 k-points, spin-polarised) to 11 s (576 k-points, spin-polarised, light settings) on 4 vCPUs, summing to 56 s.", "r²SCAN+rVV10 relaxation, 3 runs (3 atoms): from 9 s (288 k-points, 5 steps) to 14 s (648 k-points, 6 steps) on 4 vCPUs (Intel Xeon), summing to 34 s.", "r²SCAN+rVV10 relaxation, 2 runs: 12 s (3 atoms, 3,600 k-points, 6 steps) and 8.9 min (99 atoms, 2×2×2 k-mesh, 9 steps) on 16 vCPUs (Intel Xeon).", "r²SCAN+rVV10 single point with band energies, 3 runs (3 atoms): from 6 s (33 k-points, bands at 6 k-points) to 14 s (847 k-points, bands at 348 k-points) on 4 vCPUs (Intel Xeon), summing to 28 s.", "r²SCAN+rVV10 single point with band energies, 2 runs: 13 s (3 atoms, 847 k-points, bands at 1,356 k-points) and 4.3 min (99 atoms, 1 k-point, bands at 14 k-points) on 16 vCPUs (Intel Xeon).", "The learned potential PET-MAD, relaxations of the shaken end members, with the choice of their supercell (99 atoms): 2.2 min on 4 vCPUs (AMD EPYC).", "HSE06 single point with band energies (3 atoms, 240 k-points, bands at 6 k-points): 14 s on 16 vCPUs (AMD EPYC).", "HSE06 single point with band energies, 2 runs (3 atoms, bands at 6 k-points): 10 s (288 k-points) and 17 s (33 k-points) on 16 vCPUs (Intel Xeon).", "icet and the learned potential PET-MAD, search for a special quasirandom structure, and its relaxation to start DFT from (99 atoms): 73 s on 4 vCPUs (AMD EPYC).", "r²SCAN+rVV10+SOC single point with band energies (3 atoms, 33 k-points, bands at 6 k-points): 10 s on 4 vCPUs (Intel Xeon).", "r²SCAN+rVV10+SOC single point with band energies (99 atoms, 1 k-point, bands at 2 k-points): 4.3 min on 16 vCPUs (Intel Xeon).", "HSE06 single point with unfolded bands (99 atoms, 1 k-point, bands at 6 k-points): 80 min on 32 vCPUs (Intel Xeon).", "Together these used 48 vCPU-hours.", "Of these, the runs added for a random alloy's supercell (methods run: r²SCAN+rVV10, a learned potential, HSE06, r²SCAN+rVV10+SOC) used 48 vCPU-hours.", "A calculation may also rest on runs that weren't added for it.", "Its runs, timed or not, include those on its pure end members."]}}